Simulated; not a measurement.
{"defect": "a dangling bond on Si, backed by three Si", "passivant": "B in place of the Si", "place": "1.4 Å into the Si from interface 1, Si(001) under nitrided SiO₂", "stack": "nitrided SiO₂ on Si(001)", "series": ["one dangling bond's passivants (at H133, a dangling bond on Si, backed by three Si) in a stack of nitrided SiO₂ on Si(001), by the passivant", "B in place of the Si on the dangling bonds in a stack of nitrided SiO₂ on Si(001)"], "model": "The clean cell has 262 atoms and is 12.2 × 12.2 Å in the plane. It repeats 18 Å of Si and 12 Å of amorphous SiO₂, with no vacuum. In the plane the Si has r²SCAN's lattice constant (a = 5.444 Å). The film is one small, fully bonded network of about 2.3 g/cm³, which stands in for the glass. It has six N atoms near interface 1 and three near interface 2, but its band edges and permittivity are taken as the pure oxide's. The channel's atoms with one, two and three bonds to O or N number 4, 4 and 2 at interface 1, and 4, 6 and 1 at interface 2. The cell is one of 48 networks that were annealed by switching bonds under a model of springs, with five H atoms on chosen sorts of site. The learned potential PET-MAD relaxed the lowest, and r²SCAN chose among eight for a low energy, a clean gap, a small field in the channel and a usual density. The cell was aged until 47 anneals and pushes with PET-MAD proposed nothing that r²SCAN put 0.01 eV lower. r²SCAN then relaxed its atoms and its period. A real interface has many local structures, and this is only one.", "method": "Plane-wave PAW DFT in our DFT code, with waves that fade out about a cutoff of 510 eV and end at 561, the one k-point (¼, ¼, ¼) and 0.01 eV of Gaussian smearing. The meta-GGA r²SCAN and the screened hybrid HSE06 each relaxed all the atoms, at a fixed lattice. The learned potential PET-MAD, which knows no charge, relaxed 11 starts of the bare defect and 16 with the passivant, and proposed their forms. Rough neutral single points, and then the relaxed states' orbitals, suggested which charges could be stable with the Fermi level between about -1.6 and 2.7 eV on HSE06's scale below. No charge past ±4 was tried, nor past ±2 in a cell that differs from the clean one only by an O atom or an added H. r²SCAN relaxed the likeliest forms, and any that were built by rule, with the charge +1, 0 or −1 when bare and +2, +1, 0, −1 or −2 with the passivant. HSE06 relaxed the lowest of them, and further starts. Each charge's lowest state was then solved again with a free spin and a search for lower electronic states. A charge counts only if it stays at the defect, and its periodic images are removed by this study's own solution of Komsa and Pasquarello's model for layered dielectrics. The single points are only of the charges that HSE06 holds. So small a cell can't show a shallow level. A layer's band edges are calculated apart, in the same functional on a k-mesh, and lined up by the potential at its inner atoms. They are the bulk material's, and lack a thin layer's confinement, though a monolayer's are those of the lone sheet. A crystal's have r²SCAN's shift from spin–orbit coupling, which nothing else has, and a glass's lie in the tails of its bands. No energy has vibrations or temperature.", "known_errors": "Against 10 measured activation energies of H₂'s reaction with dangling bonds and of the H's loss, with zero-point terms, HSE06 was 0.35 eV off on average (16% of their size). That missed our marks, but beat predicting no change between like cases. The others' mean misses were: HISS 0.36 eV (17%), r²SCAN 0.39 eV (18%). At the Si and Ge of a channel, its barriers counted from H₂ in the gas were on average 0.33 eV too low (21%), and its energies to free an H atom 0.48 eV too high (18%). Some of the measured barriers count from H₂ dissolved in the oxide, which could move that first error by 0.1 eV (6%) either way. Those are all in Si, SiGe, SiC or SiO₂, and no other material's, passivant's or step's energy was checked. r²SCAN's anharmonic X–H stretches were on average 2.6% from 12 measured ones, some of them on free surfaces. That failed our check, as it did no better between like cases than predicting no change. Against 10 measured levels of dangling bonds at Si and SiC under SiO₂, HSE06 was 0.58 eV off on average (28% of the gap). That failed our check, as it did no better between like cases than predicting no change. On Si its +1/0 levels were on average 0.31 eV too low (28%), and its 0/−1 levels 0.13 eV too high (12%). On SiC those of a C adatom over a second-layer C, which may not be the measured centre, were 2.01 eV too high (62%). Against 46 measured levels of main-group defects in bulk crystals, placed in the middle of such stacks' channels, HSE06 gave a value for 43, and was 0.13 eV off on average (7% of the gap). That missed our marks, but beat predicting no change between like cases. Against 24 measured levels of transition metals placed likewise, HSE06 was 0.18 eV off on average (13% of the gap). That passed our check. Against 9 measured levels in insulators, which are less surely assigned, HSE06 gave a value for 7, and was 0.54 eV off on average (8% of the insulator's calculated gap), mostly too low. That missed our marks, but beat predicting no change between like cases. Against 36 measured valence offsets at insulators, HSE06 was 0.73 eV off on average (36% of their size), mostly too low. That missed our marks, but beat predicting no change between like cases. HSE06's isotropic hyperfine couplings were a median of 22% from 9 measured ones. That missed our marks, but beat predicting no change between like cases. A 4×4 k-mesh moved r²SCAN's formation energies of seven defects by up to 0.03 eV (about 1%) in a stack on Si that is 12 Å wide, and a Si vacancy's by 0.18 eV (about 5%) in one of 11 Å. The search for forms had one round unless the method says two, and it can miss a lower one, above all in a glass. After one round, a harder search put some charge over 0.1 eV lower in r²SCAN in 18 of 70 random defects, by 0.55 eV on average (19% of those formation energies) and up to 1.3. After two, a third round did so in 8 of 50 others, by 0.47 eV on average (23% of those formation energies) and up to 1.0. A state with fewer than two unpaired electrons had our DFT code's light search for lower electronic states, and its standard one lowered none of 180 such states. In 139 defects, VASP's r²SCAN levels on the same structures differed by 0.02 eV on average (0.8% of the first layer's HSE06 gap). In 73 cases drawn at random, a wider search from another seed found a passivated form over 0.1 eV lower in r²SCAN for 21, by up to 3.44 eV (74% of its binding energy). In 69 cases, VASP's r²SCAN binding energy on the same structures differed by 0.03 eV on average (0.5%).", "notes": ["Bare: At a level outside the gap of Si, one of the two charges would in time give its carrier to those bands. It stays at the defect here, since this thin cell's gap is wider or its own atoms hold it."], "conventions": "Edges, levels and orbitals count from each functional's own valence edge of Si, where that layer comes nearest to the bare defect. A built-in field makes that edge vary with depth, which moves any energy that changes the charge. A binding energy is what it takes to remove the passivant, and a reaction energy is negative where passivation gives energy off. A solid element has its r²SCAN structure, a dense k-mesh, and no spin unless it's Cr, Mn, Fe, Co or Ni. An energy at an edge or at mid-gap has the Fermi level there in Si, and each defect in its lowest held charge. Atoms keep their numbers in the clean stack, added ones follow those, and z runs across the layers. Each near atom is at its periodic image nearest the defect, so a bond may cross the cell's edge. An IAO charge is an atom's charge in our DFT code's intrinsic atomic orbitals.", "band_edges_eV": {"HSE06": {"Si": {"valence": 0.0, "conduction": 1.13}, "amorphous SiO₂": {"valence": -3.81, "conduction": 3.66}}, "HISS": {"Si": {"valence": 0.0, "conduction": 1.41}, "amorphous SiO₂": {"valence": -4.31, "conduction": 4.23}}, "TASK": {"Si": {"valence": 0.0, "conduction": 1.0}, "amorphous SiO₂": {"valence": -3.62, "conduction": 4.88}}, "r²SCAN": {"Si": {"valence": 0.0, "conduction": 0.76}, "amorphous SiO₂": {"valence": -3.22, "conduction": 3.14}}, "G₀W₀ from HSE06, in the bulk crystal, on HSE06's scale, with no like correction to the defect's levels": {"known_error": "G₀W₀'s edges aren't shown to be better than the hybrids'. It has no vertex terms or vibrations, its gap of Si is 1.41 eV, or 26% over the 1.12 measured at room temperature, and a start from r²SCAN made seven crystals' gaps 6 to 15% narrower.", "Si": {"valence": -0.55, "conduction": 0.86}}}, "reaction_energy_at_mid-gap_eV": {"exchanging atoms with α-rhombohedral B and Si": {"HSE06": 0.53, "HISS": 0.61, "r²SCAN": 0.53}}, "effect on the gap of Si": {"bare, it has a deep level in the gap; with the passivant, it has a deep level in the gap": ["HSE06", "HISS", "TASK", "r²SCAN"]}, "lowest_held_charges_as_the_Fermi_level_rises_through_that_gap": {"bare": {"HSE06": ["0", "−1"], "HISS": ["+1", "0", "−1"], "TASK": ["0", "−1"], "r²SCAN": ["0", "−1"]}, "passivated": {"HSE06": ["0", "−1"], "HISS": ["0", "−1"], "TASK": ["0", "−1"], "r²SCAN": ["0", "−1"]}}, "charge_transition_levels_eV": {"bare": {"+1/0": {"HSE06": -0.08, "HISS": 0.03, "TASK": -0.47, "r²SCAN": -0.33}, "0/−1": {"HSE06": 0.82, "HISS": 1.16, "TASK": 0.53, "r²SCAN": 0.56}}, "passivated": {"0/−1": {"HSE06": 0.96, "HISS": 1.22, "TASK": 0.74, "r²SCAN": 0.63}}}, "agreement_of_the_functionals": {"all_give_the_reaction_with_the_elements_one_sign": true}, "bare_at_mid-gap_in_HSE06": [{"charge": "0", "net_spin_moment_mu_B": 1, "atoms": [{"atom": "Si124", "bonds_angstrom": {"Si118": 2.326, "Si113": 2.342, "Si127": 2.378}, "bond_angles_degrees": [102.5, 109.3, 110.7], "iao_charge": -0.03, "iao_charge_in_the_clean_stack": 0.07}], "largest_move_of_a_host_atom_angstrom": {"within 5 Å": 0.06, "beyond": 0.01}, "hirshfeld_spins": {"Si124": 0.58}, "hyperfine_couplings_MHz": [{"atom": "Si124", "isotope": "Si-29", "isotropic": -311.6, "principal_values": [-449.4, -243.3, -242.0]}, {"atom": "Si108", "isotope": "Si-29", "isotropic": -39.0, "principal_values": [-47.6, -35.1, -34.2]}, {"atom": "Si103", "isotope": "Si-29", "isotropic": -30.9, "principal_values": [-37.3, -28.4, -27.0]}, {"atom": "Si127", "isotope": "Si-29", "isotropic": -10.2, "principal_values": [-18.8, -6.7, -5.0]}], "localised_orbitals": [{"eV": -0.37, "spin": "up", "filling": 1.0, "share_on_the_near_atoms": 0.47, "largest_shares": {"Si124": 0.22, "Si103": 0.04, "Si113": 0.04, "Si118": 0.04}}, {"eV": 1.16, "spin": "down", "filling": 0.0, "share_on_the_near_atoms": 0.72, "largest_shares": {"Si124": 0.4}}], "included_correction_for_periodic_images_eV": 0.0}], "passivated_in_HSE06": [{"charge": "0", "net_spin_moment_mu_B": 0, "atoms": [{"atom": "B263", "bonds_angstrom": {"Si118": 2.011, "Si113": 2.039, "Si127": 2.101}, "bond_angles_degrees": [112.6, 119.3, 119.9], "iao_charge": -0.42}], "new_bonds_angstrom": {"Si113–B263": 2.04, "Si118–B263": 2.01, "Si127–B263": 2.1}, "largest_move_of_a_host_atom_angstrom": {"within 5 Å": 0.21, "beyond": 0.11}, "localised_orbitals": [{"eV": 1.09, "spin": "both", "filling": 0.0, "share_on_the_near_atoms": 0.7, "largest_shares": {"B263": 0.36}}], "included_correction_for_periodic_images_eV": 0.0, "near_atoms_angstrom": {"B263": [0.0, 0.0, 0.0], "Si118": [1.43, 1.22, -0.71], "Si113": [-1.92, 0.19, -0.65], "Si127": [0.74, -1.91, 0.48], "Si103": [-1.56, -1.66, -2.08], "Si108": [2.1, -0.41, -2.29], "N138": [1.29, -2.33, 2.15], "Si116": [-0.89, -3.34, -0.58], "Si117": [2.69, -2.11, -0.85], "Si97": [0.23, -1.05, -3.51], "Si129": [3.46, 1.33, 0.52], "Si106": [0.9, 3.16, -1.98], "Si104": [-2.63, 1.98, -2.06], "O228": [2.31, 0.1, 3.13], "Si123": [-3.91, -0.13, 0.62], "O212": [-3.53, -1.06, 1.91], "Si157": [2.59, -1.5, 2.92]}}, {"charge": "−1", "net_spin_moment_mu_B": 1, "atoms": [{"atom": "B263", "bonds_angstrom": {"Si118": 1.998, "Si113": 2.015, "Si127": 2.025}, "bond_angles_degrees": [110.8, 118.1, 118.5], "iao_charge": -0.72}], "new_bonds_angstrom": {"Si113–B263": 2.01, "Si118–B263": 2.0, "Si127–B263": 2.03}, "largest_move_of_a_host_atom_angstrom": {"within 5 Å": 0.25, "beyond": 0.12}, "hirshfeld_spins": {"B263": 0.43, "Si127": 0.08}, "hyperfine_couplings_MHz": [{"atom": "B263", "isotope": "B-11", "isotropic": 58.8, "principal_values": [31.0, 31.1, 114.5]}, {"atom": "Si108", "isotope": "Si-29", "isotropic": -95.1, "principal_values": [-101.0, -93.4, -91.0]}, {"atom": "Si103", "isotope": "Si-29", "isotropic": -63.9, "principal_values": [-68.2, -63.5, -59.8]}, {"atom": "Si127", "isotope": "Si-29", "isotropic": 35.2, "principal_values": [25.8, 38.0, 41.7]}], "localised_orbitals": [{"eV": 0.87, "spin": "up", "filling": 1.0, "share_on_the_near_atoms": 0.77, "largest_shares": {"B263": 0.41}}], "included_correction_for_periodic_images_eV": 0.06}], "charges_tried_and_not_held_with_the_passivant": {"HSE06": {"−2": "an electron lay in the stack's own empty states, wholly or in part"}, "r²SCAN": {"+2": "a hole lay in the stack's own filled states, wholly or in part", "+1": "a hole lay in the stack's own filled states, wholly or in part", "−2": "an electron lay in the stack's own empty states, wholly or in part"}}, "run_times": ["r²SCAN relaxation in our DFT code, 10 runs (261 to 262 atoms): 54 to 230 s each on 16 vCPUs (AMD EPYC).", "search of the defect's forms with the learned potential PET-MAD, 2 runs (261 atoms): 178 to 196 s each on 16 vCPUs (AMD EPYC, Intel Xeon).", "r²SCAN single point with a search for lower states in our DFT code, 4 runs (261 to 262 atoms): 115 to 576 s each on 16 vCPUs (AMD EPYC).", "r²SCAN rough single points on the proposed forms in our DFT code, 3 runs (261 atoms): 58 to 403 s each on 16 vCPUs (AMD EPYC, Intel Xeon).", "HSE06 relaxation in our DFT code, 4 runs (261 to 262 atoms): 18 to 24 s each on one H200.", "HSE06 single point with a search for lower states in our DFT code, 4 runs (261 to 262 atoms): 33 to 38 s each on one H200.", "HISS single point with a search for lower states in our DFT code, 4 runs (261 to 262 atoms): 50 to 76 s each on one H200.", "TASK single point with a search for lower states in our DFT code, 4 runs (261 to 262 atoms): 108 to 199 s each on 16 vCPUs (AMD EPYC).", "r²SCAN relaxation in our DFT code, 12 runs (261 atoms): 12 to 21 s each on one H100.", "r²SCAN single point with a search for lower states in our DFT code, 4 runs (261 atoms): 12 to 28 s each on one H100.", "HSE06 relaxation in our DFT code, 3 runs (261 atoms): 18 to 23 s each on one H100.", "HSE06 single point with a search for lower states in our DFT code, 3 runs (261 atoms): 35 to 51 s each on one H100.", "HISS single point with a search for lower states in our DFT code, 2 runs (261 atoms): 50 to 64 s each on one H100.", "TASK single point with a search for lower states in our DFT code, 2 runs (261 atoms): 13 to 19 s each on one H100."]}